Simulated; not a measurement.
{"material": "amorphous Zr₄₀Al₃₄Hf₂₆ oxide", "family": "amorphous high-κ oxides", "design": {"base": "Zr", "second": "Hf", "second_percent": 26, "third": "Al", "third_percent": 34, "fourth": null, "fourth_percent": 0, "nitrogen": 0}, "nominal_atomic_percent": {"Al": 12.01, "Hf": 9.19, "O": 64.66, "Zr": 14.13}, "method": "One cell of this glass, which learned potentials quenched from the melt and DFT then relaxed. One cell's values scatter about the glass's. Springs kept the hot anions from pairing. So fast a quench leaves more disorder than a real glass has, and the composition may really crystallise or unmix. VASP then calculated the cells in r²SCAN+rVV10 at one k-point, without spin. A cell counts as relaxed if no force is over 0.15 eV/Å. A learned potential proposes how the ions follow a strain or a field, and directions in which it slides are pinned. That can leave one cell's modulus a fifth too high. The moduli are Voigt's averages, an upper bound. Neighbours are counted within 1.32 times the cation's usual distance to its three nearest anions, and their means are over the cations. The mean bond length averages each kind of bond's median. The formation energy is from the elements' crystals and molecules, whose runs had their own cutoff and k-meshes, with no correction. The electrons' responses are plain r²SCAN's. The spectrum is of independent electrons on a finer mesh, with the empty bands raised by HSE06's shift. Tauc's line is fitted where α is 30,000 to 200,000 per cm, and no gap is given where it ends well below the cells' lowest transitions. The index is at 633 nm, from ε∞ in a finite field, with that spectrum's dispersion.", "check_against_measurements": {"summary": "Against measurements on dense films and bulk glasses of oxides and oxynitrides, this method's mean error, and its root-mean-square error in a change, were: density 1% low and 5% (45 cases); Young's modulus 18% low and 21% (29 cases); index 1% high and 3% (34 cases); dielectric constant κ 3% low and 37% (76 cases); Tauc gap 13% low and 23% (31 cases, and 1 with no value). Over amorphous materials of all sorts, they were 1% high and 2% for 50 bond lengths, and 1% high and 13% for 53 coordination numbers. No formation energy or thermal conductivity was compared.", "properties": {"density": {"bar": "met", "least_change_taken_as_resolved": "12%"}, "Young's modulus": {"bar": "missed, with an error in a change of 21% (23% among films), against a bar of 11% and 64% for predicting no change", "least_change_taken_as_resolved": "26%"}, "refractive index": {"bar": "missed, with an error in a change of 4.1% among films, against a bar of 3.5% and 19% for predicting no change", "least_change_taken_as_resolved": "7%"}, "dielectric constant κ": {"bar": "missed, with an error in a change of 37% (45% among films), against a bar of 15% and 90% for predicting no change", "least_change_taken_as_resolved": "57%"}, "Tauc gap": {"bar": "missed, with an error in a change of 23%, against a bar of 9% and 39% for predicting no change", "least_change_taken_as_resolved": "26%"}, "mean bond length": {"bar": "missed, with an error in a change of 2.7% among films, against a bar of 2% and 22% for predicting no change", "least_change_taken_as_resolved": "4%"}, "mean coordination number": {"bar": "missed, with an error in a change of 13% (15% among films), against a bar of 10% and 69% for predicting no change", "least_change_taken_as_resolved": "17%"}}}, "known_limit": "In the comparison with measurements, five of nine films with much La or Zr had a calculated κ of 1.6 to 1.8 times the measured one, though two of LaLuO₃ had a third too little. So a rise in κ that comes from adding either may not be real.", "atoms_in_the_cell": {"Al": 12, "Hf": 9, "O": 64, "Zr": 14}, "density_g_per_cm3": 5.838, "youngs_modulus_gpa": 126.075, "mean_coordination": 5.8, "mean_bond_length_angstrom": 2.05, "formation_energy_ev_per_atom": -3.515, "static_dielectric_constant": 16.145, "refractive_index": 1.999, "tauc_gap_ev": 5.331, "bulk_modulus_gpa": 101.507, "shear_modulus_gpa": 48.753, "electronic_dielectric_constant": 3.885, "hse06_gap_between_levels_at_gamma_ev": 5.117, "failures": [], "structure_from_the_learned_potential": {"cubic_cell_side_angstrom": 10.62, "positions_angstrom": {"Al": [[4.434, 5.994, 5.517], [6.875, 9.777, 2.334], [4.734, 1.087, 1.066], [8.465, 1.498, 1.956], [8.064, 2.266, 7.934], [8.352, 4.388, 0.809], [0.05, 3.288, 3.044], [3.848, 5.737, 8.533], [8.494, 7.503, 0.92], [2.137, 3.066, 7.608], [5.821, 10.244, 7.847], [6.759, 8.265, 5.112]], "Hf": [[7.549, 5.079, 8.396], [5.906, 7.475, 9.885], [0.785, 8.72, 0.667], [1.101, 5.452, 0.812], [4.913, 2.789, 6.739], [2.759, 8.494, 7.847], [2.47, 0.639, 5.818], [10.185, 0.254, 6.821], [9.803, 7.542, 8.626]], "O": [[7.857, 3.179, 2.062], [7.885, 5.269, 4.579], [8.64, 1.235, 0.247], [5.478, 0.853, 6.501], [6.37, 9.651, 4.004], [1.957, 7.223, 1.566], [5.15, 6.405, 0.707], [0.866, 2.019, 6.507], [5.598, 7.047, 4.957], [4.108, 9.983, 8.381], [1.524, 10.373, 7.607], [1.902, 9.011, 9.659], [8.674, 1.71, 6.343], [9.135, 3.739, 7.895], [10.27, 1.891, 2.013], [7.016, 8.45, 1.21], [2.998, 5.766, 4.396], [3.767, 3.965, 8.055], [8.486, 10.56, 2.802], [8.895, 10.075, 5.45], [3.973, 7.469, 9.124], [7.384, 4.087, 10.061], [2.606, 5.212, 9.882], [0.709, 7.727, 4.421], [3.49, 2.382, 5.233], [8.39, 7.886, 4.385], [10.375, 5.392, 5.215], [9.776, 7.896, 2.182], [0.678, 10.445, 5.061], [1.677, 2.466, 9.209], [0.188, 6.839, 10.302], [0.892, 0.398, 0.181], [5.704, 5.913, 8.481], [7.937, 6.842, 9.855], [5.169, 4.759, 2.885], [4.028, 8.294, 2.94], [2.882, 4.774, 1.79], [3.254, 1.627, 7.51], [6.51, 9.299, 9.282], [4.343, 1.838, 10.092], [1.337, 4.452, 6.852], [6.696, 3.4, 7.463], [9.342, 9.405, 8.007], [0.153, 4.993, 2.572], [2.912, 0.272, 3.767], [0.974, 9.769, 2.486], [7.042, 0.901, 8.446], [6.448, 2.178, 4.435], [9.502, 3.067, 4.292], [1.61, 2.875, 0.902], [1.647, 2.755, 3.523], [9.618, 1.27, 8.655], [6.613, 9.284, 6.549], [3.276, 0.085, 0.904], [6.298, 0.593, 1.537], [9.44, 8.86, 10.514], [3.366, 6.469, 6.898], [3.944, 2.369, 2.039], [3.0, 9.143, 5.815], [5.015, 4.337, 5.388], [10.031, 4.147, 0.197], [8.821, 6.369, 7.486], [0.932, 7.457, 7.458], [8.268, 5.869, 1.772]], "Zr": [[3.291, 3.468, 0.067], [2.661, 0.466, 9.39], [2.452, 8.917, 3.836], [10.097, 3.544, 6.119], [7.094, 0.492, 5.305], [8.291, 10.352, 9.578], [6.82, 3.963, 3.706], [10.507, 2.169, 10.384], [3.513, 3.655, 3.674], [9.881, 9.328, 3.871], [4.019, 6.455, 2.238], [9.348, 6.241, 3.624], [1.398, 6.27, 5.847], [1.867, 1.081, 2.133]]}}, "structure_relaxed_by_dft": {"cubic_cell_side_angstrom": 10.637, "positions_angstrom": {"Al": [[4.45, 5.995, 5.535], [6.892, 9.791, 2.329], [4.737, 1.09, 1.057], [8.483, 1.504, 1.959], [8.059, 2.266, 7.952], [8.374, 4.392, 0.828], [0.061, 3.28, 3.056], [3.857, 5.751, 8.549], [8.529, 7.523, 0.902], [2.125, 3.071, 7.617], [5.823, 10.273, 7.86], [6.802, 8.286, 5.13]], "Hf": [[7.567, 5.081, 8.425], [5.924, 7.49, 9.898], [0.786, 8.741, 0.665], [1.085, 5.455, 0.802], [4.908, 2.802, 6.757], [2.76, 8.508, 7.862], [2.466, 0.655, 5.828], [10.195, 0.252, 6.833], [9.824, 7.551, 8.625]], "O": [[7.881, 3.191, 2.086], [7.925, 5.253, 4.549], [8.651, 1.246, 0.246], [5.479, 0.872, 6.52], [6.405, 9.656, 4.005], [1.953, 7.226, 1.555], [5.151, 6.451, 0.718], [0.855, 2.025, 6.526], [5.652, 7.05, 5.067], [4.109, 10.007, 8.39], [1.517, 10.393, 7.624], [1.908, 9.021, 9.672], [8.661, 1.707, 6.367], [9.142, 3.724, 7.944], [10.286, 1.894, 2.014], [7.051, 8.476, 1.191], [3.011, 5.768, 4.412], [3.757, 3.981, 8.062], [8.507, 10.573, 2.783], [8.916, 10.107, 5.441], [3.993, 7.489, 9.125], [7.396, 4.101, 10.099], [2.612, 5.238, 9.902], [0.729, 7.747, 4.438], [3.462, 2.421, 5.264], [8.426, 7.902, 4.391], [10.403, 5.397, 5.205], [9.808, 7.918, 2.177], [0.691, 10.451, 5.075], [1.669, 2.475, 9.219], [0.17, 6.849, 10.318], [0.89, 0.387, 0.18], [5.711, 5.904, 8.513], [7.959, 6.856, 9.854], [5.153, 4.792, 2.884], [4.036, 8.289, 2.979], [2.859, 4.768, 1.785], [3.249, 1.636, 7.526], [6.515, 9.311, 9.28], [4.333, 1.837, 10.1], [1.319, 4.459, 6.872], [6.697, 3.407, 7.486], [9.353, 9.412, 8.011], [0.154, 4.982, 2.575], [2.918, 0.286, 3.789], [0.985, 9.787, 2.491], [7.04, 0.906, 8.477], [6.452, 2.173, 4.422], [9.562, 3.029, 4.324], [1.602, 2.867, 0.897], [1.661, 2.743, 3.51], [9.618, 1.25, 8.667], [6.639, 9.335, 6.553], [3.283, 0.079, 0.91], [6.3, 0.585, 1.53], [9.464, 8.875, 10.52], [3.365, 6.473, 6.908], [3.951, 2.377, 2.029], [3.014, 9.176, 5.844], [5.046, 4.34, 5.386], [10.047, 4.146, 0.199], [8.855, 6.353, 7.488], [0.934, 7.47, 7.469], [8.312, 5.895, 1.751]], "Zr": [[3.282, 3.474, 0.057], [2.661, 0.472, 9.395], [2.465, 8.946, 3.87], [10.1, 3.563, 6.145], [7.102, 0.498, 5.321], [8.3, 10.366, 9.594], [6.792, 3.978, 3.712], [10.521, 2.162, 10.398], [3.511, 3.655, 3.668], [9.912, 9.354, 3.873], [3.979, 6.468, 2.217], [9.376, 6.257, 3.616], [1.4, 6.275, 5.852], [1.876, 1.075, 2.127]]}}, "run_times": ["melt and quench on the learned potential PET-MAD-S 1.6 (with VASP's single points, to correct its pressure), 6 runs (99 to 102 atoms): 5,981 to 6,353 s each on 4 vCPUs (AMD EPYC).", "r²SCAN+rVV10 relaxation in VASP, 6 runs (99 to 102 atoms): 266 to 686 s each on 16 vCPUs (AMD EPYC, Intel Xeon).", "r²SCAN response to a field in VASP, 4 runs (99 atoms): 788 to 1,807 s each on 16 vCPUs (AMD EPYC, Intel Xeon).", "r²SCAN+rVV10 force constants in VASP, 4 runs (99 atoms): 469 to 781 s each on 16 vCPUs (AMD EPYC, Intel Xeon).", "r²SCAN+rVV10 elastic constants in VASP, 6 runs (99 to 102 atoms): 662 to 1,732 s each on 16 vCPUs (AMD EPYC, Intel Xeon).", "HSE06 levels in VASP, 4 runs (99 atoms): 210 to 241 s each on 16 vCPUs (AMD EPYC, Intel Xeon).", "r²SCAN optical spectrum in VASP, 4 runs (99 atoms): 498 to 777 s each on 16 vCPUs (Intel Xeon)."]}